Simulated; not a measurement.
{"formula": "BaLaCuTe3", "space_group": "Pnma", "property": "lattice thermal conductivity", "of": {"temperature_K": 600}, "method": {"name": "the phonons' Boltzmann equation with three-phonon, four-phonon and isotope scattering, and wave-like tunnelling between branches, on forces from r²SCAN+rVV10", "program": "The DFT code, phono3py 4.13 and FourPhonon 1.3, with our own scripts for the force constants", "known_error": "In our tests near 300 K, some in PBEsol, crystals that were too anharmonic for this method or had imaginary modes came out at 0.3 to 4 times the measured value."}, "notes": ["An element's sites are numbered in the order in which the structure lists them.", "Wavevectors q are in the reciprocal axes of the conventional cell.", "The values leave out spin–orbit coupling.", "The remaining notes are on the crystal's structure and ground state.", "r²SCAN+rVV10 puts Cu's and Ag's filled d levels too high, so such a compound's gap is typically 0.6 to 1.1 eV too narrow, and can close.", "With spin–orbit coupling a gap in r²SCAN+rVV10 is usually too narrow, so it needn't be nearer the real one than the gap without."], "caution": "Some of these results are doubtful; see the notes after them.", "structure": {"cell": {"a": 11.927, "b": 4.52, "c": 14.762}, "sites": [["Ba", "4c", 0.2247, 0.25, 0.0031], ["La", "4c", 0.4854, 0.25, 0.7601], ["Cu", "4c", 0.2602, 0.25, 0.2835], ["Te", "4c", 0.0912, 0.25, 0.3987], ["Te", "4c", 0.2402, 0.25, 0.6806], ["Te", "4c", 0.4447, 0.25, 0.3844]], "relaxed_in": "r²SCAN+rVV10", "starting_structure": "a measured one from the Crystallography Open Database"}, "values": {"conductivity_W_per_m_K": null}, "ground_state": {"method": "r²SCAN+rVV10", "program": "dft", "energy_above_hull_meV_per_atom": 0, "magnetic_order": "none"}, "notes_on_the_results": {"notes": ["The conductivity isn't settled, since in displacements as large as thermal motion's at 600 K the cubic forces are 31.2% of the harmonic ones, and we trust force constants of the lattice at rest only up to 30%. The fitted force constants give no imaginary phonon.", "Its phonons' widths are on average 8.1% of their frequencies, where we trust this perturbation theory only up to 8%. Without four-phonon scattering, whose calculated rates are unsure once they are so high, the mean width would be 4.1%. The solution itself came to 0.65 W/(m K), as a mean over directions. That and the figures below may be far off, and count as no values. In our tests, crystals that were too anharmonic mostly came out at 0.4 to 0.9 times their measured conductivities, but CuI at 4 times. The force constants were fitted to the forces in 58 randomly displaced supercells, with Born charges found by perturbation theory with r²SCAN.", "By direction, the solution came to 0.55 W/(m K) along a, 0.95 along b and 0.46 along c.", "The heat capacity is 1.24 MJ/(m³ K). In displacements as large as classical thermal motion's, the cubic forces are 31% of the harmonic ones. The strongest bonds set that figure, which says little of a loosely held atom. Over all the modes, most of which carry little heat, the phonons' widths are on average 8.1% of their frequencies, and would be 4.1% without four-phonon scattering. Four-phonon collisions make 17% of the scattering of those that carry the heat.", "Half of the heat is carried by phonons below 33 cm⁻¹, and nine tenths below 86, in a spectrum that reaches 176. Half is carried by free paths of over 7.8 nm, in modes that hold 1.7% of the heat capacity. Half is carried by phonons that are faster than 1.4 km/s, and half by those that live longer than 5.6 ps. These medians follow whichever modes still carry the heat, so more scattering can raise them. Those figures are of the mean over directions. In the worst one, half of the heat is carried by modes that hold 0.21% of the heat capacity, and the carriers' velocities have a median component that way of 1.3 km/s, and their lifetimes a median of 8.4 ps. In the best, those are 1.3%, 1.3 km/s and 5.2 ps.", "By frequency, in steps of 20 cm⁻¹ from zero, the shares of the heat are 26, 39, 18, 5, 6 and 2%, with 4% above 120. By branch, counted from the lowest at each wavevector, the first 6 carry 19, 16, 17, 9, 4 and 3%, and the other 66 together 32%.", "These are the 8 modes with the largest shares of the heat on this mesh of 325 wavevectors, each with its number of equivalent wavevectors, its frequency, speed and lifetime, and their joint share: branch 3 at q = (0, 0, 1/5), ×2, 13 cm⁻¹, 2.7 km/s, 52 ps, 4.2%; branch 3 at q = (0, 1/13, 0), ×2, 20 cm⁻¹, 3.4 km/s, 12 ps, 2.1%; branch 1 at q = (0, 1/13, 1/5), ×4, 12 cm⁻¹, 1.7 km/s, 29 ps, 2.0%; branch 4 at q = (0, 1/13, 1/5), ×4, 25 cm⁻¹, 3.2 km/s, 6.5 ps, 1.6%; branch 1 at q = (1/5, 1/13, 1/5), ×8, 14 cm⁻¹, 1.7 km/s, 13 ps, 1.5%; branch 1 at q = (0, 1/13, 0), ×2, 10 cm⁻¹, 1.8 km/s, 27 ps, 1.3%; branch 4 at q = (1/5, 1/13, 1/5), ×8, 29 cm⁻¹, 2.0 km/s, 7.4 ps, 1.3%; branch 2 at q = (1/5, 0, 0), ×2, 11 cm⁻¹, 1.9 km/s, 25 ps, 1.2%. The modes nearest Γ also stand for the longer waves that the mesh misses, so their shares, and those of the lowest frequencies, depend on the mesh. The four-phonon rates are sampled at random, so the lifetime and share of a mode that is scattered mostly that way can be far off.", "It would be 18% higher without four-phonon scattering, the same with one isotope of each element, and 1% lower by relaxation times, which treat every collision as resisting the flow. Tunnelling between modes gives 32% of it, or 0.21 W/(m K), which is left out of the shares of the heat above. Our own correction for the longest sound waves, which phono3py's mesh samples poorly, gives 7% of the conductivity. In grains of 100 nm, whose walls scatter every phonon, it is 0.59 W/(m K), or 91% as much. That includes 0.21 W/(m K) of tunnelling, which was calculated again with the walls' scattering added to the modes' widths. Of the heat in those grains, tunnelling aside, half is carried below 35 cm⁻¹ and nine tenths below 90, and the lowest three branches carry 47%. With tunnelling, the conductivity within such a grain is 0.52 W/(m K) along a, 0.87 along b and 0.39 along c. Tunnelling isn't calculated again for the mean values without four-phonon scattering and with one isotope of each element, but is held at 0.21 W/(m K).", "By the fitted force constants, the lowest optical mode at Γ is 20 cm⁻¹, moving the atoms mostly along a, with 45% of its kinetic energy on Te (22% on Te1 and 17% on Te3), 30% on Ba and 21% on La; and the lowest mode of the waves that double the cell, at q = (0, 0, 1/2), is 15 cm⁻¹, moving the atoms mostly along a, with 51% of its kinetic energy on Te (19% on Te1 and 16% on Te2), 21% on La and 20% on Ba. Under 40 cm⁻¹ the fit can be off by tens of cm⁻¹, and can hide a weak instability. A mode can be low because its atoms are heavy, so these shares needn't show which atom is held most loosely.", "At 600 K its phonons are strongly damped. Heat then also shifts their frequencies, which is left out, and can change the value by a third or more.", "A separate calculation of its harmonic spectrum, by frozen waves, found no imaginary mode at its own wavevectors.", "The remaining notes are on the crystal's structure and ground state.", "The ground state's band edges weren't searched for again with spin–orbit coupling, so its gap with that may be too wide."]}, "run_times": {"this_property": ["Drawing of randomly displaced supercells: 2 s on 4 vCPUs (AMD EPYC).", "r²SCAN+rVV10 single point, 62 runs: from 26 s (96 atoms, 2 k-points) to 2.3 min (120 atoms, 2×2×2 k-mesh) on 16 vCPUs (AMD EPYC), summing to 57 min.", "r²SCAN DFPT permittivity and Born charges with their ground state (24 atoms, 40 k-points, further k-points of its own for the field's response): 3.2 min on 16 vCPUs (AMD EPYC).", "phono3py and FourPhonon, phonon Boltzmann transport with three-phonon scattering and randomly sampled four-phonon processes, after a fit of force constants to given forces (24 atoms, 325 three-phonon q-points): 5.5 min on 16 vCPUs (AMD EPYC).", "Together these used 17 vCPU-hours."]}}